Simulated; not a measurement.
{"film": "amorphous In–Ga–Zn oxide (In:Ga:Zn = 3:1:2)", "defect": "an oxygen vacancy", "series": "Oxygen vacancies in amorphous In–Ga–Zn oxide (In:Ga:Zn = 3:1:2), from site to site", "method": "Plane-wave PAW DFT in our DFT code, at the one k-point (¼, ¼, ¼) and at the film's own fixed lattice. r²SCAN found the structures, with the middle of a smooth cutoff at 330 eV in the searches and then at 540 eV. HSE06, DD-PBE0 and HISS are single points at those structures, at 510 eV. DD-PBE0 has 1/ε∞ = 0.26 of exact exchange, by the film's calculated ε∞, and HISS is a double range-separated hybrid. An even number of electrons was relaxed without spin, and then tested for a lower magnetic state in r²SCAN, but in the hybrids only at saddles with a narrow gap. \"HSE06, relaxed\" is no single point, but has each structure converged again in HSE06. At each charge DFT relaxed starting structures about the site, and for a full shell that stayed there a learned potential proposed more. The lowest form at the site was taken, which needn't be the lowest in the cell. Where hops were searched, it then settled, step by step, into any lower minimum that it reaches with its electrons kept, either over less than 0.2 eV or, if that minimum is no hop away, by a way no higher than its lowest hop. Values are for the settled form unless they say otherwise. A vacancy lies at that O site of the perfect film which is left over when all O are matched to those by the least movement, so it can move while trapped electrons stay on some of the same metals. An ionised one often settles at another site, and its main level then includes that move. Annealing, which wasn't done, would let an ionised one find lower sites and the glass close up further about it, and so raise its levels. A formation energy has the Fermi level at the conduction edge, counts O from ½O₂ and H from ½H₂ at rest, and has Kumagai and Oba's correction for a charge's images. A level (q/q′) is the Fermi level at which those charges tie. Levels are counted from the same method's conduction edge in the perfect cell, with its atoms at rest, so a negative one is in the gap and a positive one in the band. That edge is at Γ, from a 2×2×2 mesh. Electrons that spread over more than a quarter of the atoms are the band's, and give no value. Atoms' shares and charges, lengths and harmonic wavenumbers are r²SCAN's. A free energy adds the ideal gas and three modes for each atom that comes or goes, and no other change in the film's vibrations or edges. To see whether the glass itself had relaxed, each full shell's form was undone, with any missing O put back in the best of up to 25 holes. A form one hop away wasn't, and may include such a gain. It's the end of one of the lowest few hops, and others may end lower. In, Ga and Zn count as bonded to O within 2.65, 2.35 and 2.5 Å, and to H within 2.45, 2.2 and 2.25. A bond to O is broken or made if it passes that by 0.15 Å on both sides. Coordinates are in Å from the O, the vacant site, the H or the middle of two H.", "film's_making": "The film is modelled by 7 cubic, periodic and stoichiometric cells of 168 atoms, with no surface and no hydrogen of their own. A learned potential cooled each from a melt, at 10 K/ps from 1,900 to 700 K, at no pressure. 1 more of this film's cells was dropped for beginning to crystallise. r²SCAN relaxed the cells to zero pressure, though a cube keeps a shear stress of about 1 GPa, and aged them: it put a vacancy (neutral, and +2) or a proton at each O, or a hydride beside each metal atom, relaxed, undid that and relaxed again, and kept any form that was over 0.04 eV lower with no O–O or metal–metal bond. A wider search can still find lower ones. A sputtered or ALD film isn't made so, and its structure may differ.", "known_errors": "At 34 sites r²SCAN's search was repeated with twice the effort and another seed. Of their 60 forms, 49 kept their energy within 0.05 eV. Seven came out lower, by up to 0.4 eV (about 30% of r²SCAN's gap), and four higher, by up to 0.75. Forms in five compositions were relaxed again in cells eight times as large, in r²SCAN at the lower cutoff and with no new search. Some bare vacancies then gave their electrons to the band, and fell by 0.4 to 1.5 eV (30% of r²SCAN's gap or more), so the small cell can hold forms that a film wouldn't. They were all three neutral ones whose filled level lay within 0.3 eV of the conduction edge, three of 13 from there to 0.7, and seven of nine at +1 within 0.6, but none of 13 deeper forms. With electrons kept at the defect, 39 levels moved by 0.05 eV (root mean square; 4% of that gap), and 81 formation energies by 0.06, but 20 others, in which more than five atoms move over 0.5 Å, by 0.18 (15%). At the same structures, 16 r²SCAN levels differed in VASP by 0.04 eV, and 40 formation energies by 0.07 (root mean squares; 3 and 5% of the gap). From each method's conduction edge, 29 levels lay on average 0.57 eV higher in r²SCAN than in the RPA with G₀W₀'s edge, and 0.40 higher in HSE06 (19 and 14% of G₀W₀'s gap). DD-PBE0's and HISS's differed from the RPA's by 2 and 5% of it (root mean squares), though their gaps are 17% wider. Where the ionised vacancy barely stays at its site, how far it settles depends on the search. ", "lab_check": "We found no measured thermodynamic level or formation energy of this defect in an amorphous film, so those and their trends with composition are unchecked. In crystalline ZnO, each method makes the vacancy deep, with no stable +1 charge, as is observed. Its filled level's depth there was 32% (1.0 eV) less than its absorption peak's energy in HSE06, which misses our bar of 0.8 eV, and 9 to 11% less in DD-PBE0 and HISS. With no bar set, 53 neutral vacancies' filled levels in amorphous InGaZnO₄ were compared with the mean optical depths of states in two sorts of transistor, which were put down to vacancies only by comparison with DFT. On average HSE06's were 17 and 31% too shallow, DD-PBE0's 36 and 13% too deep, and HISS's within 15%. HSE06's gap of amorphous InGaZnO₄ is 21% under measured ones, and DD-PBE0's and HISS's are 8 to 9% over.", "cell": {"atoms": "In36 Ga12 Zn24 O96", "side_Å": 13.01, "film's_density_g/cm³": 6.19}, "site": "cell 5, site 165 (InGaZn2), an O that was chosen at random, apart from its cell's others", "that_O_in_the_perfect_film": {"its_metals_(and_how_many_O_each_has)": "Ga at 1.86 Å (4 O), Zn at 1.98 Å (4 O), In at 2.12 Å (5 O), Zn at 2.42 Å (5 O)", "Bader_charge_e": -1.3, "electron's_potential_energy_over_the_mean_at_O_eV": -0.4, "atoms_within_3.5_Å_xyz": "O 0.00 0.00 0.00; Ga -1.20 0.02 1.42; Zn 1.74 0.86 0.39; In -0.25 -1.86 -0.99; Zn -0.23 1.95 -1.41; O -0.91 -1.60 2.18; O 0.26 0.62 -2.83; O -1.00 1.66 2.29; O 1.50 2.53 -0.63; O -2.95 -0.40 0.94; O -2.04 2.32 -0.48; O -1.89 -1.44 -2.25; O 3.29 0.06 -0.30; O 1.49 -2.25 -2.02; O 1.92 1.71 2.21; O 0.29 -3.37 0.37"}, "cell's_gap_eV": {"r²SCAN": 1.22, "HSE06": 2.31, "DD-PBE0": 3.1, "HISS": 3.22, "HSE06, relaxed": 2.38}, "calculated_static_permittivity_in_the_correction": 13.9, "charges": [{"charge": "+2", "starting_structures": "29, of which 7 went to another place or bonding", "film's_change": {"furthest_move": "Ga by 1.21 Å", "move_over_0.5_Å": "1 Ga, 4 Zn, 3 In and 6 O", "bonds_broken": "3 In–O and 5 Zn–O", "bonds_made": "5 In–O, 1 Ga–O and 5 Zn–O"}, "atoms_within_3.5_Å_xyz": "Zn -0.24 2.15 -1.50; O -0.99 -1.48 2.18; Zn 2.58 1.20 0.31; O -0.94 1.65 2.16; O 0.25 0.74 -2.82; O 1.47 2.50 -0.63; Ga -1.98 0.09 2.37; In -0.47 -2.67 -1.56; O -1.97 2.41 -0.52; O 1.41 -2.05 -2.16; O -2.02 -1.38 -2.26; O 0.72 -3.30 0.15; In 2.61 -2.11 -0.49; O 2.06 1.76 2.15", "formation_energy_eV": {"r²SCAN": 2.96, "HSE06": 3.31, "DD-PBE0": 4.02, "HISS": 4.51, "HSE06, relaxed": 3.38}, "of_which_the_images'_correction_in_r²SCAN_eV": 0.25, "a_lower_form_one_hop_away": {"hop": "the vacancy moves", "barrier_in_r²SCAN_eV": 1.05, "formation_energy_eV": {"r²SCAN": 2.3, "HSE06": 2.56, "DD-PBE0": 3.27, "HISS": 3.74}}}, {"charge": "+1", "starting_structures": "5, of which 1 gave electrons to the conduction band", "trapped_electrons": {"of_the_highest_filled_level": "In with 3 O has 31% (and gains 0.51 e), Zn with 3 O has 9% (and gains 0.10 e)", "closest_of_those_metals": "In–Zn at 3.44 Å, against 3.65 in the perfect film"}, "film's_change": {"furthest_move": "Zn by 1.50 Å", "move_over_0.5_Å": "2 Zn and 1 Ga", "bonds_broken": "1 In–O and 4 Zn–O", "bonds_made": "1 Ga–O and 4 Zn–O"}, "trapped_electrons'_Kohn–Sham_level_eV": {"r²SCAN": -0.66, "HSE06": -1.23, "DD-PBE0": -1.97, "HISS": -1.8, "HSE06, relaxed": -1.18}, "formation_energy_eV": {"r²SCAN": 3.93, "HSE06": 4.11, "DD-PBE0": 4.49, "HISS": 5.03, "HSE06, relaxed": 4.14}, "of_which_the_images'_correction_in_r²SCAN_eV": 0.07}, {"charge": "0", "starting_structures": "35, of which 3 gave electrons to the conduction band", "trapped_electrons": {"of_the_highest_filled_level": "In with 3 O has 23% (and gains 0.77 e), Zn with 3 O has 16% (and gains 0.33 e)", "closest_of_those_metals": "In–Zn at 2.75 Å, against 3.65 in the perfect film"}, "film's_change": {"furthest_move": "Zn by 1.47 Å", "move_over_0.5_Å": "2 Zn, 1 Ga, 1 In and 1 O", "bonds_broken": "2 In–O and 3 Zn–O", "bonds_made": "1 Ga–O and 5 Zn–O"}, "atoms_within_3.5_Å_xyz": "In 0.06 -1.31 -0.60; Zn 1.67 0.71 0.33; Zn -0.20 2.11 -1.49; O -0.98 -1.47 2.21; O 0.32 0.62 -2.76; O -1.71 -1.46 -1.89; O -0.95 1.67 2.25; O 1.53 2.46 -0.64; Ga -1.93 0.12 2.31; O -1.93 2.34 -0.49; O 0.11 -3.28 0.40; O 1.90 1.67 2.15; O 1.48 -2.28 -1.97; O -3.17 -0.49 1.06; O 3.43 0.12 -0.23", "trapped_electrons'_Kohn–Sham_level_eV": {"r²SCAN": -0.58, "HSE06": -1.19, "DD-PBE0": -1.92, "HISS": -1.7, "HSE06, relaxed": -1.24}, "formation_energy_eV": {"r²SCAN": 3.61, "HSE06": 3.55, "DD-PBE0": 3.6, "HISS": 4.21, "HSE06, relaxed": 3.55}}], "level_(+2/0)_from_the_conduction_edge_eV": {"r²SCAN": 0.32, "HSE06": 0.12, "DD-PBE0": -0.21, "HISS": -0.15, "HSE06, relaxed": 0.08}, "that_level_with_the_lower_forms_one_hop_away_eV": {"r²SCAN": 0.66, "HSE06": 0.5, "DD-PBE0": 0.16, "HISS": 0.24}, "stable_charge_at_the_conduction_edge,_before_any_hop": {"r²SCAN": "+2", "HSE06": "+2", "DD-PBE0": "0", "HISS": "0", "HSE06, relaxed": "+2"}, "those_methods_agree_on_it": false, "levels_with_every_charge_at_the_chosen_site_eV": {"(+2/+1)": {"r²SCAN": 0.97, "HSE06": 0.8, "DD-PBE0": 0.48, "HISS": 0.52, "HSE06, relaxed": 0.76}, "(+1/0)": {"r²SCAN": -0.32, "HSE06": -0.56, "DD-PBE0": -0.9, "HISS": -0.82, "HSE06, relaxed": -0.59}}, "correlation_energy_U_there,_the_second_electron's_level_less_the_first's_eV": {"r²SCAN": -1.3, "HSE06": -1.36, "DD-PBE0": -1.37, "HISS": -1.34, "HSE06, relaxed": -1.35}, "notes": ["At charge +2, the film doesn't go back once the defect is undone, but in r²SCAN stays 0.61 eV over where it began.", "In DD-PBE0 and HISS, the other charge is the stable one after that hop."], "note_on_the_runs": "A run of rough relaxations has up to four, with the time of all and the steps of the longest.", "run_times": ["rough r²SCAN relaxations of a search, in our DFT code, 41 runs (167 to 168 atoms): 72 to 859 s each on 8 vCPUs (AMD EPYC).", "relaxations with a learned potential, and not DFT, 2 runs (167 atoms): 4 to 5 s each on one shared H100.", "r²SCAN relaxation and single point, in our DFT code, 6 runs (167 to 168 atoms): 215 to 558 s each on 8 vCPUs (AMD EPYC).", "single points in HSE06, DD-PBE0, HISS, with the search for lower states, in our DFT code, 4 runs (167 to 168 atoms): 47 to 134 s each on one H200.", "HSE06 relaxation and single point, in our DFT code, 4 runs (167 to 168 atoms): 25 to 64 s each on one H200.", "rough r²SCAN relaxations of a search, in our DFT code, 3 runs (167 atoms): 221 to 580 s each on 4 vCPUs (AMD EPYC, Intel Xeon).", "the molecule O₂ in each method, in our DFT code (2 atoms): 46 s on one H200.", "r²SCAN force constants by finite differences, in our DFT code (168 atoms): 235 s on 8 vCPUs (AMD EPYC).", "single points in r²SCAN, HSE06, DD-PBE0, HISS, with the search for lower states, in our DFT code (168 atoms): 123 s on one H200.", "single points in HSE06, with the search for lower states, in our DFT code (168 atoms): 37 s on one H200."]}